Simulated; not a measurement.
{"formula": "KLi2SbI6", "space_group": "R-3", "property": "electric field gradients and quadrupole couplings", "method": {"name": "r²SCAN+rVV10", "program": "dft", "known_error": "In our tests on 74 crystals, 83 quadrupole couplings of various elements lay typically 10% from the measured ones, and within 25% four times in five, though small ones can be far off."}, "notes": ["The gradients are for atoms at rest. Vzz is the tensor's principal value of largest size. A coupling is the size of eQVzz/h, for the isotope's tabulated quadrupole moment Q (Stone, IAEA, INDC(NDS)-0833, 2021).", "Spin–orbit coupling is left out, which can move the gradients at and beside Sb and I. In our tests it moved some heavy elements' by next to nothing, and Bi's in Bi₂Se₃ by over half.", "The remaining notes are on the crystal's structure and ground state.", "The gap of a halide in r²SCAN+rVV10 is typically 25 to 35% too narrow, by our tests.", "With spin–orbit coupling a gap in r²SCAN+rVV10 is usually too narrow, so it needn't be nearer the real one than the gap without."], "values": {"sites": {"K": {"Vzz_1e21_V_per_m2": -0.83, "asymmetry": 0.0, "isotope": "39K", "quadrupole_coupling_size_MHz": 1.21, "highest_NQR_line_MHz": 0.605}, "Li": {"Vzz_1e21_V_per_m2": 0.0}, "Sb": {"Vzz_1e21_V_per_m2": -0.42, "asymmetry": 0.0, "isotope": "121Sb", "quadrupole_coupling_size_MHz": 5.45, "highest_NQR_line_MHz": 1.63}, "I": {"Vzz_1e21_V_per_m2": 34.1, "asymmetry": 0.11, "Vzz_axis": "towards a neighbouring Sb", "isotope": "127I", "quadrupole_coupling_size_MHz": 568, "highest_NQR_line_MHz": 170}}}, "structure": {"cell": {"a": 7.444, "c": 24.373}, "sites": [["K", "3a", 0, 0, 0], ["Li", "6c", 0, 0, 0.1676], ["Sb", "3b", 0, 0, 0.5], ["I", "18f", -0.003, 0.3241, 0.7632]], "relaxed_in": "r²SCAN+rVV10", "starting_structure": "a calculated one from the Alexandria database"}, "ground_state": {"method": "r²SCAN+rVV10", "program": "dft", "energy_above_hull_meV_per_atom": 26, "magnetic_order": "none"}, "notes_on_the_results": {"notes": ["Among the atoms of I, Vzz lies along 3 different directions.", "By Löwdin's projections, I's p orbital along the axis of Vzz holds 1.63 electrons, and the two across it 1.92 each on average. These counts move charge from anions to cations, so they compare only between sites with like neighbours, and to about 0.03 electron. In our tests such counts followed large changes of a gradient, but not always those of about 10%.", "At Li, Vzz is under 0.005 in size, and is counted as zero."]}, "run_times": {"this_property": ["r²SCAN+rVV10 single point with electric field gradients (10 atoms, 100 k-points): 33 s on 4 vCPUs (Intel Xeon).", "r²SCAN+rVV10 single point (10 atoms, 100 k-points): 20 s on 4 vCPUs (Intel Xeon).", "Together these used 3.5 vCPU-minutes."]}}